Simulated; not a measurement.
{"formula": "La3CuGa10", "space_group": "Pmmm", "property": "Bader charges", "method": {"name": "r²SCAN, with Bader's analysis of the density", "program": "our DFT code", "known_error": "In our tests on over 100 crystals, our DFT code's and VASP's mean charges of an element differed by 0.01 e in the median, and by about 0.3 e at most, in perchlorates, where our DFT code's match a calculation with all the electrons."}, "notes": ["Sites are numbered by element in the order of the structure's list, and are given only where an element's atoms differ by 0.05 e or more.", "A Bader charge is not an oxidation state: in a salt it's usually smaller, and in an alloy it also counts how the atoms share the space.", "Our own script averages the atoms' charges, and gives any maximum of the density on a bond between two like atoms of a non-metal or metalloid to those atoms.", "Electrons between the atoms, as in an electride, count as an atom's unless the density has a maximum there."], "values": {"mean_charges_e": {"La": 1.45, "Cu": -0.38, "Ga": -0.4}, "charges_of_unlike_sites_e": {"Ga1": -0.06, "Ga2": -0.71, "Ga3": -0.47, "Ga4": -0.69, "Ga5": -0.05}, "mean_basin_volumes_Å3": {"La": 23.7, "Cu": 14.7, "Ga": 20.5}}, "structure": {"cell": {"a": 4.329, "b": 4.448, "c": 15.089}, "sites": [["La", "1a", 0, 0, 0], ["La", "2s", 0.5, 0, 0.2526], ["Cu", "1d", 0.5, 0, 0.5], ["Ga", "2q", 0, 0, 0.4144], ["Ga", "2r", 0, 0.5, 0.1601], ["Ga", "2r", 0, 0.5, 0.3222], ["Ga", "2t", 0.5, 0.5, 0.082], ["Ga", "2t", 0.5, 0.5, 0.4158]], "relaxed_in": "r²SCAN", "starting_structure": "a calculated one, made by putting other elements into a structure from the Materials Project or the Crystallography Open Database and relaxing it with the learned potential PET-OMat"}, "ground_state": {"method": "r²SCAN", "program": "our DFT code", "energy_above_hull_meV_per_atom": 3, "magnetic_order": "none"}, "run_times": {"this_property": ["Our DFT code, r²SCAN single point with Bader charges (14 atoms, 324 k-points): 29 s on 16 vCPUs (AMD EPYC)."]}}